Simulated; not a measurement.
{"series": "Wet etching by H₂SO₅, as an oxidant, with 3 further water molecules: Si–SiH₃, with F or SiH₃ on the centre", "what_changes": "the number of SiH₃ groups on the centre", "about": "These values are gathered from the members' own records, and the series may have further members that aren't given here. A pair of members is compared in the methods that have both. The methods disagree on it if two put it in opposite orders, each by more than any stated margin, and it's otherwise too close to tell if one is within that margin. Signs are counted likewise. A percentage is null where the mean size is within the margin. Agreement between methods doesn't show that they're right.", "quantities": [{"quantity": "the free-energy barrier at 25 °C, in kJ/mol, as the largest rise from the separate reactants, their complex or an intermediate", "methods_and_checks": ["Each cluster is a free molecule, whose name gives the bond that breaks after a dash, or as atoms 1 and 2 of its SMILES, and one step's rate isn't a film's etch rate. The functionals' values are def2-TZVPD single points by PySCF 2.15.1, in SMD water unless another continuum is named, on B3LYP-D4's structures, which a learned potential proposed, and with B3LYP-D4's vibrations. Any CCSD(T) is Psi4 1.11's DLPNO, with MP2's correction to the basis limit and ωB97M-V's solvation. The separate reactants are the cluster alone, and the etchant with its waters, each at 1 mol/L but for water, which is pure. Every method's barrier is along the path whose top is the lowest found by ωB97M-V, though it may start from a minimum beside that path, and every method's highest free energy is on that same path, which needn't be the lowest by the other methods. These calculations missed their check against measurements. ωB97M-V's barriers are 13 kJ/mol (17%) off on average for molecules in water, and order 49 of 53 clearly different pairs rightly, but its differences are about as far off as the measured ones are large. Against films' etch rates it's 27 kJ/mol (30%) off for Si, Ge and their compounds, and 44 (54%) too low for metals' oxides. It orders only 24 of 35 clear pairs of films rightly, and wrongly makes nitride faster than silica in dilute HF, and Ge slower than Si in H₂O₂.", "In our oxidations by peroxides, ωB97M-V is on average 14 kJ/mol (about 12% of the barrier) above CCSD(T) at 100 highest saddles whose O–O is over 1.7 Å, by up to 49, but on average level with it at 292 shorter ones. So a barrier with a long O–O is probably too high, and its choice between two mechanisms with unlike O–O lengths is unreliable.", "The products' complex is the lowest oxidised form that was found, which may lie further steps beyond the last saddle.", "The etchant's parts start together, and the cost of bringing them together from a dilute bath is left out."], "members": [{"member": "SiF₃–SiH₃", "note": "Oxidation in several steps. Its zero leaves out the coming together of HSO₅⁻ and H₃O⁺ from a dilute bath, whose free energy is +20 kJ/mol by ωB97M-V at 1 mol/L, from three waters round each.", "ωB97M-V": 73.1, "PBE0-D3(BJ)": 62.5, "r²SCAN-D4": 48.1, "LC-ωPBE-D3(BJ)": 87.4, "ωB97M-V in C-PCM": 88.7}, {"member": "Si(SiH₃)F₂–SiH₃", "note": "Oxidation in several steps. Its zero leaves out the coming together of HSO₅⁻ and H₃O⁺ from a dilute bath, whose free energy is +20 kJ/mol by ωB97M-V at 1 mol/L, from three waters round each. Its record lists a doubt.", "ωB97M-V": 76.3, "PBE0-D3(BJ)": 67.7, "LC-ωPBE-D3(BJ)": 89.6, "ωB97M-V in C-PCM": 95.3}, {"member": "Si(SiH₃)₂F–SiH₃", "note": "Oxidation in several steps. Its zero leaves out the coming together of HSO₅⁻ and H₃O⁺ from a dilute bath, whose free energy is +20 kJ/mol by ωB97M-V at 1 mol/L, from three waters round each. Its record lists a doubt.", "ωB97M-V": 103.1, "PBE0-D3(BJ)": 98.4, "LC-ωPBE-D3(BJ)": 117.8, "ωB97M-V in C-PCM": 125.0}, {"member": "Si(SiH₃)₃–SiH₃", "note": "Oxidation in one step. Its zero leaves out the coming together of HSO₅⁻ and H₃O⁺ from a dilute bath, whose free energy is +20 kJ/mol by ωB97M-V at 1 mol/L, from three waters round each. Its record lists a doubt.", "ωB97M-V": 132.6, "PBE0-D3(BJ)": 119.2, "LC-ωPBE-D3(BJ)": 146.7, "ωB97M-V in C-PCM": 150.1}]}, {"quantity": "the path's highest free energy above the separate reactants at 25 °C, in kJ/mol", "methods_and_checks": ["Each cluster is a free molecule, whose name gives the bond that breaks after a dash, or as atoms 1 and 2 of its SMILES, and one step's rate isn't a film's etch rate. The functionals' values are def2-TZVPD single points by PySCF 2.15.1, in SMD water unless another continuum is named, on B3LYP-D4's structures, which a learned potential proposed, and with B3LYP-D4's vibrations. Any CCSD(T) is Psi4 1.11's DLPNO, with MP2's correction to the basis limit and ωB97M-V's solvation. The separate reactants are the cluster alone, and the etchant with its waters, each at 1 mol/L but for water, which is pure. Every method's barrier is along the path whose top is the lowest found by ωB97M-V, though it may start from a minimum beside that path, and every method's highest free energy is on that same path, which needn't be the lowest by the other methods. These calculations missed their check against measurements. ωB97M-V's barriers are 13 kJ/mol (17%) off on average for molecules in water, and order 49 of 53 clearly different pairs rightly, but its differences are about as far off as the measured ones are large. Against films' etch rates it's 27 kJ/mol (30%) off for Si, Ge and their compounds, and 44 (54%) too low for metals' oxides. It orders only 24 of 35 clear pairs of films rightly, and wrongly makes nitride faster than silica in dilute HF, and Ge slower than Si in H₂O₂.", "In our oxidations by peroxides, ωB97M-V is on average 14 kJ/mol (about 12% of the barrier) above CCSD(T) at 100 highest saddles whose O–O is over 1.7 Å, by up to 49, but on average level with it at 292 shorter ones. So a barrier with a long O–O is probably too high, and its choice between two mechanisms with unlike O–O lengths is unreliable.", "The products' complex is the lowest oxidised form that was found, which may lie further steps beyond the last saddle.", "The etchant's parts start together, and the cost of bringing them together from a dilute bath is left out."], "members": [{"member": "SiF₃–SiH₃", "ωB97M-V": 73.1, "PBE0-D3(BJ)": 62.5, "r²SCAN-D4": 48.1, "LC-ωPBE-D3(BJ)": 87.4, "ωB97M-V in C-PCM": 88.7}, {"member": "Si(SiH₃)F₂–SiH₃", "ωB97M-V": 76.3, "PBE0-D3(BJ)": 67.7, "LC-ωPBE-D3(BJ)": 89.6, "ωB97M-V in C-PCM": 95.3}, {"member": "Si(SiH₃)₂F–SiH₃", "ωB97M-V": 103.1, "PBE0-D3(BJ)": 98.4, "LC-ωPBE-D3(BJ)": 117.8, "ωB97M-V in C-PCM": 125.0}, {"member": "Si(SiH₃)₃–SiH₃", "ωB97M-V": 132.6, "PBE0-D3(BJ)": 119.2, "LC-ωPBE-D3(BJ)": 146.7, "ωB97M-V in C-PCM": 150.1}]}, {"quantity": "the free energy of the whole reaction with the neutral reagent, between separate molecules with no explicit water at 25 °C, in kJ/mol", "methods_and_checks": ["Each cluster is a free molecule, whose name gives the bond that breaks after a dash, or as atoms 1 and 2 of its SMILES, and one step's rate isn't a film's etch rate. The functionals' values are def2-TZVPD single points by PySCF 2.15.1, in SMD water unless another continuum is named, on B3LYP-D4's structures, which a learned potential proposed, and with B3LYP-D4's vibrations. Any CCSD(T) is Psi4 1.11's DLPNO, with MP2's correction to the basis limit and ωB97M-V's solvation. The separate reactants are the cluster alone, and the etchant with its waters, each at 1 mol/L but for water, which is pure.", "Against eight measured equilibria, ωB97M-V's net reactions are 28 kJ/mol (109%) too favourable for the four in which HF replaces a borate's OH, and 6 (47%) off on average for the rest."], "members": [{"member": "SiF₃–SiH₃", "ωB97M-V": -556.0, "PBE0-D3(BJ)": -532.5, "r²SCAN-D4": -540.9, "LC-ωPBE-D3(BJ)": -548.9, "CCSD(T)": -567.8, "ωB97M-V in C-PCM": -557.9}, {"member": "Si(SiH₃)F₂–SiH₃", "ωB97M-V": -572.0, "PBE0-D3(BJ)": -545.6, "r²SCAN-D4": -553.6, "LC-ωPBE-D3(BJ)": -564.6, "CCSD(T)": -580.6, "ωB97M-V in C-PCM": -573.6}, {"member": "Si(SiH₃)₂F–SiH₃", "ωB97M-V": -540.0, "PBE0-D3(BJ)": -512.5, "r²SCAN-D4": -519.3, "LC-ωPBE-D3(BJ)": -532.2, "CCSD(T)": -546.5, "ωB97M-V in C-PCM": -541.2}, {"member": "Si(SiH₃)₃–SiH₃", "ωB97M-V": -487.1, "PBE0-D3(BJ)": -460.7, "r²SCAN-D4": -466.2, "LC-ωPBE-D3(BJ)": -479.5, "CCSD(T)": -491.6, "ωB97M-V in C-PCM": -488.2}], "agreement": {"margin": 4.0, "all methods": {"on_each_member's_sign": {"agree": 4, "disagree": 0}, "on_each_pair's_order": {"agree": 6, "disagree": 0}}, "PBE0-D3(BJ) against ωB97M-V": {"on_each_member's_sign": {"agree": 4, "disagree": 0}, "on_each_pair's_order": {"agree": 6, "disagree": 0}, "mean_difference": 26.0, "mean_absolute_difference_as_percent_of_the_mean_size": 4.8, "mean_absolute_difference_in_changes_between_members_as_percent_of_their_mean_size": 4.4}, "r²SCAN-D4 against ωB97M-V": {"on_each_member's_sign": {"agree": 4, "disagree": 0}, "on_each_pair's_order": {"agree": 6, "disagree": 0}, "mean_difference": 18.8, "mean_absolute_difference_as_percent_of_the_mean_size": 3.5, "mean_absolute_difference_in_changes_between_members_as_percent_of_their_mean_size": 7.3}, "LC-ωPBE-D3(BJ) against ωB97M-V": {"on_each_member's_sign": {"agree": 4, "disagree": 0}, "on_each_pair's_order": {"agree": 6, "disagree": 0}, "mean_difference": 7.47, "mean_absolute_difference_as_percent_of_the_mean_size": 1.4, "mean_absolute_difference_in_changes_between_members_as_percent_of_their_mean_size": 0.8}, "CCSD(T) against ωB97M-V": {"on_each_member's_sign": {"agree": 4, "disagree": 0}, "on_each_pair's_order": {"agree": 6, "disagree": 0}, "mean_difference": -7.85, "mean_absolute_difference_as_percent_of_the_mean_size": 1.5, "mean_absolute_difference_in_changes_between_members_as_percent_of_their_mean_size": 8.9}, "ωB97M-V in C-PCM against ωB97M-V": {"on_each_member's_sign": {"agree": 4, "disagree": 0}, "on_each_pair's_order": {"agree": 6, "disagree": 0}, "mean_difference": -1.45, "mean_absolute_difference_as_percent_of_the_mean_size": 0.3, "mean_absolute_difference_in_changes_between_members_as_percent_of_their_mean_size": 1.0}}}]}